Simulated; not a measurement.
{"material": "amorphous Si₇₈Zr₂₂ oxynitride with 18% N", "family": "silicate glasses and oxynitrides", "design": {"base": "Si", "second": "Zr", "second_percent": 22, "third": null, "third_percent": 0, "fourth": null, "fourth_percent": 0, "nitrogen": 18}, "nominal_atomic_percent": {"N": 11.65, "O": 53.07, "Si": 27.51, "Zr": 7.76}, "method": "One cell of this glass, which learned potentials quenched from the melt and DFT then relaxed. One cell's values scatter about the glass's. Springs kept the hot anions from pairing. So fast a quench leaves more disorder than a real glass has, and the composition may really crystallise or unmix. VASP then calculated the cells in r²SCAN+rVV10 at one k-point, without spin. A cell counts as relaxed if no force is over 0.15 eV/Å. A learned potential proposes how the ions follow a strain or a field, and directions in which it slides are pinned. That can leave one cell's modulus a fifth too high. The moduli are Voigt's averages, an upper bound. Neighbours are counted within 1.32 times the cation's usual distance to its three nearest anions, and their means are over the cations. The mean bond length averages each kind of bond's median. The formation energy is from the elements' crystals and molecules, whose runs had their own cutoff and k-meshes, with no correction. The electrons' responses are plain r²SCAN's. The spectrum is of independent electrons on a finer mesh, with the empty bands raised by HSE06's shift. Tauc's line is fitted where α is 30,000 to 200,000 per cm, and no gap is given where it ends well below the cells' lowest transitions. The index is at 633 nm, from ε∞ in a finite field, with that spectrum's dispersion.", "check_against_measurements": {"summary": "Against measurements on dense films and bulk glasses of oxides and oxynitrides, this method's mean error, and its root-mean-square error in a change, were: density 1% low and 5% (45 cases); Young's modulus 18% low and 21% (29 cases); index 1% high and 3% (34 cases); dielectric constant κ 3% low and 37% (76 cases); Tauc gap 13% low and 23% (31 cases, and 1 with no value). Over amorphous materials of all sorts, they were 1% high and 2% for 50 bond lengths, and 1% high and 13% for 53 coordination numbers. No formation energy or thermal conductivity was compared.", "properties": {"density": {"bar": "met", "least_change_taken_as_resolved": "12%"}, "Young's modulus": {"bar": "missed, with an error in a change of 21% (23% among films), against a bar of 11% and 64% for predicting no change", "least_change_taken_as_resolved": "26%"}, "refractive index": {"bar": "missed, with an error in a change of 4.1% among films, against a bar of 3.5% and 19% for predicting no change", "least_change_taken_as_resolved": "7%"}, "dielectric constant κ": {"bar": "missed, with an error in a change of 37% (45% among films), against a bar of 15% and 90% for predicting no change", "least_change_taken_as_resolved": "57%"}, "Tauc gap": {"bar": "missed, with an error in a change of 23%, against a bar of 9% and 39% for predicting no change", "least_change_taken_as_resolved": "26%"}, "mean bond length": {"bar": "missed, with an error in a change of 2.7% among films, against a bar of 2% and 22% for predicting no change", "least_change_taken_as_resolved": "4%"}, "mean coordination number": {"bar": "missed, with an error in a change of 13% (15% among films), against a bar of 10% and 69% for predicting no change", "least_change_taken_as_resolved": "17%"}}}, "atoms_in_the_cell": {"N": 12, "O": 54, "Si": 28, "Zr": 8}, "density_g_per_cm3": 2.956, "youngs_modulus_gpa": 86.727, "mean_coordination": 4.194, "mean_bond_length_angstrom": 1.756, "formation_energy_ev_per_atom": -2.694, "static_dielectric_constant": 6.827, "refractive_index": 1.702, "tauc_gap_ev": 4.441, "bulk_modulus_gpa": 56.72, "shear_modulus_gpa": 34.826, "electronic_dielectric_constant": 2.828, "hse06_gap_between_levels_at_gamma_ev": 4.562, "failures": [], "structure_from_the_learned_potential": {"cubic_cell_side_angstrom": 11.29, "positions_angstrom": {"N": [[0.562, 0.95, 3.434], [8.004, 6.679, 3.292], [2.039, 9.953, 9.831], [0.951, 9.805, 7.351], [3.951, 2.222, 2.387], [2.146, 10.12, 4.86], [1.715, 1.258, 5.99], [6.534, 8.926, 1.359], [9.143, 7.257, 10.37], [10.564, 9.773, 9.723], [7.607, 5.813, 5.641], [8.876, 4.128, 3.847]], "O": [[6.323, 4.359, 3.346], [6.637, 10.824, 8.565], [1.837, 3.289, 4.245], [5.344, 7.222, 6.979], [0.841, 5.659, 11.217], [1.515, 10.023, 2.168], [9.079, 2.127, 1.608], [4.195, 9.72, 0.087], [4.876, 10.912, 2.258], [8.041, 10.879, 2.63], [9.622, 7.804, 5.276], [7.132, 8.422, 5.41], [10.831, 2.776, 5.346], [4.215, 8.367, 9.054], [6.155, 4.245, 7.302], [2.87, 8.005, 6.817], [0.127, 3.101, 11.095], [4.91, 9.528, 5.823], [4.215, 0.706, 4.581], [11.245, 3.904, 2.362], [2.641, 7.622, 11.059], [7.074, 11.08, 5.198], [10.701, 0.395, 0.162], [10.941, 9.609, 3.889], [0.127, 0.922, 8.962], [0.801, 7.574, 9.2], [3.708, 3.321, 7.656], [10.947, 6.989, 3.131], [8.553, 3.464, 6.472], [3.525, 5.917, 8.379], [5.666, 1.778, 6.704], [4.533, 3.723, 5.243], [8.229, 5.504, 8.313], [3.97, 8.442, 2.362], [2.486, 3.679, 0.811], [8.396, 5.027, 1.242], [4.795, 4.087, 9.856], [6.198, 3.203, 0.576], [7.207, 11.167, 0.008], [5.048, 7.2, 4.368], [0.108, 8.207, 0.314], [6.716, 6.212, 10.513], [8.744, 1.557, 4.439], [3.597, 11.25, 7.042], [2.108, 4.058, 9.546], [8.817, 0.717, 9.474], [1.897, 1.12, 0.77], [9.093, 9.412, 0.73], [4.115, 1.839, 10.949], [0.88, 7.801, 5.331], [3.224, 5.85, 3.104], [6.424, 1.487, 3.234], [5.381, 6.384, 1.798], [6.42, 1.858, 9.677]], "Si": [[4.922, 9.462, 1.536], [8.152, 7.296, 4.914], [3.546, 4.382, 8.87], [1.75, 8.93, 6.081], [10.277, 0.206, 9.853], [0.954, 10.568, 3.614], [3.341, 8.905, 10.286], [3.966, 7.355, 7.804], [3.143, 2.17, 0.92], [1.112, 7.174, 10.777], [0.716, 9.198, 8.907], [4.35, 6.97, 2.922], [2.984, 0.18, 5.499], [7.645, 4.751, 6.954], [7.513, 5.176, 4.055], [5.558, 8.098, 5.607], [7.23, 0.449, 9.758], [0.87, 2.063, 4.717], [7.633, 0.516, 3.909], [5.031, 3.239, 6.687], [7.706, 10.148, 1.202], [1.345, 4.11, 10.98], [9.923, 8.61, 10.87], [8.032, 6.334, 9.663], [5.409, 2.762, 10.552], [4.832, 0.993, 3.089], [10.924, 8.045, 4.339], [9.26, 2.971, 5.066]], "Zr": [[11.031, 2.108, 1.568], [7.522, 3.255, 1.982], [9.987, 5.361, 2.523], [5.811, 11.11, 6.736], [1.142, 10.595, 0.376], [1.694, 0.434, 7.857], [7.125, 6.858, 1.207], [3.526, 3.941, 3.599]]}}, "structure_relaxed_by_dft": {"cubic_cell_side_angstrom": 11.27, "positions_angstrom": {"N": [[0.59, 0.957, 3.439], [7.996, 6.653, 3.273], [2.029, 9.925, 9.808], [0.953, 9.816, 7.329], [3.952, 2.228, 2.385], [2.155, 10.104, 4.848], [1.736, 1.258, 5.988], [6.513, 8.9, 1.357], [9.123, 7.243, 10.368], [10.53, 9.758, 9.696], [7.595, 5.805, 5.626], [8.853, 4.105, 3.826]], "O": [[6.298, 4.352, 3.329], [6.629, 10.771, 8.567], [1.862, 3.289, 4.248], [5.342, 7.214, 6.95], [0.823, 5.655, 11.209], [1.526, 10.0, 2.163], [9.06, 2.094, 1.616], [4.178, 9.717, 0.085], [4.879, 10.901, 2.256], [8.028, 10.84, 2.638], [9.6, 7.8, 5.258], [7.111, 8.414, 5.371], [10.822, 2.781, 5.334], [4.23, 8.358, 9.036], [6.148, 4.242, 7.303], [2.861, 7.995, 6.812], [0.113, 3.092, 11.082], [4.886, 9.519, 5.788], [4.233, 0.71, 4.583], [11.232, 3.881, 2.382], [2.644, 7.6, 11.024], [7.071, 11.055, 5.204], [10.681, 0.385, 0.176], [10.926, 9.603, 3.876], [0.134, 0.918, 8.962], [0.788, 7.566, 9.18], [3.701, 3.302, 7.649], [10.923, 6.984, 3.109], [8.53, 3.451, 6.444], [3.518, 5.906, 8.351], [5.673, 1.767, 6.705], [4.546, 3.717, 5.239], [8.236, 5.488, 8.291], [3.935, 8.444, 2.354], [2.475, 3.68, 0.813], [8.384, 5.006, 1.234], [4.774, 4.086, 9.846], [6.182, 3.183, 0.575], [7.178, 11.156, 0.024], [5.02, 7.181, 4.345], [0.11, 8.207, 0.315], [6.711, 6.166, 10.491], [8.752, 1.538, 4.434], [3.61, 11.238, 7.044], [2.09, 4.062, 9.529], [8.795, 0.731, 9.476], [1.882, 1.122, 0.779], [9.08, 9.404, 0.732], [4.092, 1.829, 10.921], [0.878, 7.789, 5.321], [3.167, 5.857, 3.085], [6.428, 1.491, 3.238], [5.344, 6.374, 1.782], [6.393, 1.852, 9.642]], "Si": [[4.905, 9.452, 1.534], [8.134, 7.285, 4.889], [3.528, 4.377, 8.852], [1.746, 8.924, 6.071], [10.254, 0.205, 9.846], [0.968, 10.556, 3.611], [3.338, 8.893, 10.258], [3.968, 7.345, 7.784], [3.131, 2.168, 0.925], [1.106, 7.166, 10.756], [0.706, 9.19, 8.876], [4.305, 6.966, 2.902], [3.001, 0.174, 5.493], [7.636, 4.743, 6.937], [7.495, 5.159, 4.044], [5.537, 8.086, 5.574], [7.208, 0.446, 9.749], [0.891, 2.066, 4.722], [7.631, 0.506, 3.911], [5.031, 3.227, 6.687], [7.686, 10.124, 1.204], [1.33, 4.107, 10.965], [9.901, 8.602, 10.85], [8.035, 6.304, 9.649], [5.388, 2.756, 10.528], [4.834, 1.001, 3.088], [10.905, 8.038, 4.324], [9.253, 2.965, 5.045]], "Zr": [[11.021, 2.092, 1.581], [7.505, 3.225, 1.979], [9.975, 5.346, 2.504], [5.802, 11.079, 6.737], [1.14, 10.56, 0.379], [1.708, 0.467, 7.859], [7.094, 6.833, 1.199], [3.54, 3.957, 3.596]]}}, "run_times": ["melt and quench on the learned potential PET-MAD-S 1.6 (with VASP's single points, to correct its pressure), 6 runs (102 to 105 atoms): 5,283 to 7,273 s each on 4 vCPUs (AMD EPYC).", "r²SCAN+rVV10 relaxation in VASP, 6 runs (102 to 105 atoms): 260 to 971 s each on 16 vCPUs (AMD EPYC, Intel Xeon).", "r²SCAN response to a field in VASP, 4 runs (102 atoms): 1,572 to 2,580 s each on 16 vCPUs (AMD EPYC).", "r²SCAN+rVV10 force constants in VASP, 4 runs (102 atoms): 551 to 686 s each on 16 vCPUs (AMD EPYC, Intel Xeon).", "r²SCAN+rVV10 elastic constants in VASP, 6 runs (102 to 105 atoms): 635 to 1,206 s each on 16 vCPUs (AMD EPYC, Intel Xeon).", "HSE06 levels in VASP, 4 runs (102 atoms): 174 to 225 s each on 16 vCPUs (AMD EPYC, Intel Xeon).", "r²SCAN optical spectrum in VASP, 4 runs (102 atoms): 395 to 782 s each on 16 vCPUs (AMD EPYC, Intel Xeon).", "r²SCAN response to a field in VASP (again, by damped steps, as the Born charges had missed their sum rule) (102 atoms): 1,278 s on 16 vCPUs (Intel Xeon)."]}